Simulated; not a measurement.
{"formula": "Zn2Mo3O8", "space_group": "P6_3mc", "property": "refractive index and optical absorption", "method": {"name": "r²SCAN+U by independent particles, moved to HSE06's gap, without excitons, local fields, phonons or spin–orbit coupling", "program": "dft", "known_error": "In our tests on 54 crystals with direct gaps over 1.2 eV, it missed the refractive index measured below the gap by 3% on average, while Abbe numbers were about a quarter too high, and absorption near the edge was often only half the measured."}, "notes": ["The onsets share the error of HSE06's gap. In our tests on 25 oxides of early transition metals to which it gave 2 to 4 eV, HSE06 missed the measured gap, mostly an edge of absorption, by 0.4 eV on average, and was usually too wide.", "The remaining notes are on the crystal's structure and ground state.", "In our tests on oxides, the gap in r²SCAN with a U missed measured ones by 0.5 eV on average, and was about as often too wide as too narrow.", "A U works against bonds between atoms of Mo or W, and favours moments in their place: in our tests with r²SCAN, it removed the pairs of MoO₂'s measured structure, and took the real La₂Mo₂O₇ from 9 to 67 meV per atom above the hull. This crystal has such bonds, so its energy above the hull is probably too high."], "values": {"refractive_index_at_long_wavelengths": 2.61, "electronic_permittivity": 6.81, "refractive_index_at_589_nm": 2.8, "refractive_index_at_589_nm_by_polarisation": {"across c": 3.01, "along c": 2.35}, "birefringence_at_long_wavelengths": 0.506, "birefringence_at_589_nm": 0.66, "abbe_number": 9.2, "onset_of_direct_absorption_at_1_per_μm_eV": 2.92, "onset_above_band_gap_eV": 0.0, "onset_of_direct_absorption_at_10_per_μm_eV": 3.05, "direct_absorption_at_589_nm_per_μm": 0, "efficiency_of_an_ideal_solar_cell_0.5_μm_thick_by_direct_absorption_percent": 5.5}, "structure": {"cell": {"a": 5.773, "c": 9.91}, "sites": [["Zn", "2b", "1/3", "2/3", 0], ["Zn", "2b", "1/3", "2/3", 0.4318], ["Mo", "6c", 0.1454, 0.8546, 0.6982], ["O", "2a", 0, 0, 0.0554], ["O", "2b", "1/3", "2/3", 0.8039], ["O", "6c", 0.1669, 0.8331, 0.3146], ["O", "6c", 0.4882, 0.5118, 0.5831]], "relaxed_in": "r²SCAN+U (U = 2.7 eV on Mo)", "starting_structure": "a measured one from the Crystallography Open Database"}, "ground_state": {"method": "r²SCAN+U", "program": "dft", "energy_above_hull_meV_per_atom": 94, "magnetic_order": "none"}, "notes_on_the_results": {"notes": ["Every transition is moved up by 0.52 eV, which makes the least direct gap 2.92 eV, as in HSE06. That is also its band gap.", "The transition across r²SCAN+U's least direct gap, at M, is weak: its Kane energy 2|p|²/m is 0.12 eV, as a mean over polarisations (0.18 across c and 0.00 along c). The first transition at that point whose mean Kane energy is 1 eV or more lies 1.23 eV higher.", "Some polarisation reaches 1 per μm at 2.92 eV, and at 3.05 eV all of them do, a spread of 0.13 eV. By axis, it is first reached at 2.92 eV across c and 3.05 eV along c.", "Up to 10 eV, the mean ε₂, smoothed, has peaks of 19 at 4.2 eV and 7.0 at 8.7 eV.", "Sunlight (AM1.5G) offers 2.3 mA/cm² above the band gap of 2.92 eV, of which a film 500 nm thick on a mirror, with no reflection at its front, absorbs 2.3. With only the radiative loss of a perfect absorber with that gap, a film's efficiency would be 5.5%."]}, "run_times": {"this_property": ["HSE06 single point with band energies (26 atoms, 48 k-points, bands at 1 k-point): 43 s on 16 vCPUs (AMD EPYC).", "r²SCAN+U single point with independent-particle optics, 2 runs (26 atoms, 196 k-points): 80 s (1 k-point for the optics, 65 empty bands) and 22 min (97 empty bands) on 4 vCPUs (Intel Xeon).", "Together these used 1.7 vCPU-hours."]}}